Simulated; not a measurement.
{"formula": "TlFeIrO6", "space_group": "P312", "property": "Mössbauer parameters", "of": {"nucleus": "193Ir"}, "method": {"name": "r²SCAN", "program": "dft", "known_error": "These runs use the DFT code's usual PAW data, as the ground state did."}, "notes": ["The hyperfine field rests on the calculated magnetic order, leaves out its orbital and dipolar parts, which can be as large, and isn't given as a value. It has hardly been tested at this nucleus, and may be several times off.", "Spin–orbit coupling is left out, which can move the gradients at and beside Tl and Ir. In our tests it moved some heavy elements' by next to nothing, and Bi's in Bi₂Se₃ by over half.", "The gradients are those of the magnetic state, whose order, uneven filling of the orbitals or slight distortion can give a site a gradient or an asymmetry that the structure's symmetry forbids.", "The gradient at Ir depends on how its open d shell is filled, which spin–orbit coupling, left out here, can change. In our tests on four salts of Fe with nearly degenerate d orbitals, the splittings were mostly 1.6 to 3 times too large.", "The remaining notes are on the crystal's structure and ground state.", "The ground state's band edges weren't searched for again with spin–orbit coupling, so its gap with that may be too wide. The ground state's two gaps alone don't show whether spin–orbit coupling has inverted the bands.", "The magnetic orders were compared without spin–orbit coupling, which is strong on Ir, and can change which is lowest.", "r²SCAN+U can choose the wrong magnetic order, or give one to a crystal that really has none."], "caution": "The crystal's structure or ground state is in some doubt; see the notes after the results.", "values": {"sites": {"Ir": {"isomer_shift_mm_per_s": 0.64, "quadrupole_splitting_mm_per_s": -0.69, "Vzz_1e21_V_per_m2": -4.22, "asymmetry": 0.62, "Vzz_axis": "at 66° to its shortest bond (to O)", "contact_hyperfine_field_T": null}}}, "structure": {"cell": {"a": 5.178, "c": 4.669}, "sites": [["Tl", "1a", 0, 0, 0], ["Fe", "1d", "1/3", "2/3", 0.5], ["Ir", "1f", "2/3", "1/3", 0.5], ["O", "6l", 0.3701, 0.0095, 0.7258]], "relaxed_in": "r²SCAN+U (U = 2.5 eV on Fe)", "starting_structure": "a calculated one from the Alexandria database"}, "ground_state": {"method": "r²SCAN+U", "program": "dft", "energy_above_hull_meV_per_atom": 64, "magnetic_order": "antiferromagnetic"}, "notes_on_the_results": {"notes": ["The parameters are for atoms at rest. Velocities are for the γ ray of 73 keV. They are calculated without the U, on the structure and in the magnetic order that r²SCAN+U gave. The splitting has the sign of eQVzz, for the ground level's tabulated quadrupole moment Q of +751 mb (Stone, IAEA, INDC(NDS)-0833, 2021).", "At Ir the calculation gives a contact hyperfine field of size 72.9 T.", "By Löwdin's projections in the DFT code, Ir's d orbitals hold 6.59 electrons, and dxy + dx²−y² − (dxz + dyz)/2 − dz² is −0.02, with z along the axis of Vzz. These counts move charge from anions to cations, so they compare only between sites with like neighbours, and to about 0.03 electron. A positive imbalance makes Vzz more positive, but uneven p orbitals, which aren't counted, often outweigh it.", "The isomer shift is against Ir metal, from the density at the nucleus by a straight line that is fitted to the measured shifts of 7 sites. So few sites make the known error itself unsure, and five of them are complex ions, which we calculated in salts of our own choice.", "The remaining notes are on the crystal's structure and ground state.", "In its magnetic order, a distortion shifts atoms by up to 0.02 Å, which is averaged out in the structure that is given.", "The electrons with a U may settle in several states, and this is the lowest that a search found in this cell.", "The crystal has moments on Ir, which has no U, and in our tests on such compounds so narrow a gap in r²SCAN+U was typically a seventh of HSE06's."]}, "run_times": {"this_property": ["r²SCAN single point with electric field gradients (36 atoms, 240 k-points, spin-polarised): 4.7 min on 16 vCPUs (Intel Xeon).", "r²SCAN single point with electric field gradients on a coarser k-mesh as a check (36 atoms, 128 k-points, spin-polarised): 75 s on 16 vCPUs (Intel Xeon).", "r²SCAN single point, 3 runs (36 atoms, spin-polarised): from 59 s (32 k-points) to 10 min (243 k-points) on 16 vCPUs, summing to 14 min.", "Together these used 5.3 vCPU-hours."]}}